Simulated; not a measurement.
{"formula": "Y6PtSe2S3", "space_group": "C2/m", "property": "optical response and colour of a metal", "method": {"name": "r²SCAN", "program": "dft", "known_error": "In our tests on 21 metals, its reflectance near 633 nm missed the measured one by 4 percentage points in the median, but by 19 to 28 in copper, TiN and AuAl₂, and in an earlier test by 38 in VN."}, "notes": ["The spectrum is that of independent particles, without local fields or spin–orbit coupling. The free electrons' damping isn't calculated, but taken as 0.1 eV. The transitions between bands are smeared by 0.1 eV, and their lifetimes, which would smooth peaks and dips, are left out.", "A reflectance is a flat surface's at normal incidence, and the colour is that of its mirror reflection in daylight. They and ε are means over polarisations. The film is free-standing and has that mean ε, and the sunlight is AM1.5G. The sphere is far smaller than the wavelength, and a value for a range is a mean over photon energy.", "The lowest plasmon is taken as the first energy at which ε₁ rises through zero with an ε₂ under 2, or under 5 if that zero is sharp. The strongest peak of energy loss can lie far higher. Over 8 eV ε₁ often grazes zero, so the plasmon can be many eV wide, and another zero could have counted. Its energy hasn't been tested against measurement."], "structure": {"cell": {"a": 17.531, "b": 3.951, "c": 8.098, "beta": 103.01}, "sites": [["Y", "4i", 0.1634, 0, 0.5948], ["Y", "4i", 0.1657, 0, 0.0735], ["Y", "4i", 0.4971, 0, 0.2405], ["Pt", "2a", 0, 0, 0], ["Se", "4i", 0.3317, 0, 0.6608], ["S", "2c", 0, 0, 0.5], ["S", "4i", 0.3293, 0, 0.1663]], "relaxed_in": "r²SCAN", "starting_structure": "a calculated one from the Alexandria database"}, "values": {"unscreened_plasma_energy_of_free_electrons_eV": 2.86, "least_unscreened_plasma_energy_over_polarisations_eV": 2.2, "polarisation_of_plasmon_and_onset": "in the direction in which the crystal conducts best", "lowest_plasmon_eV": 16.61, "interband_onset_eV": null, "reflectance_percent": {"450 nm": 18, "550 nm": 42, "633 nm": 55, "650 nm": 56}, "permittivity_at_633_nm": {"ε1": -4.4, "ε2": 6.6}, "interband_ε2": {"0.5 eV": 55, "0.75 eV": 34, "1 eV": 28, "1.25 eV": 18, "1.5 eV": 13, "2 eV": 6.2, "3 eV": 2.9, "5 eV": 6.1}, "plasmonic_quality_−ε1/ε2_at_633_nm": 0.66, "colour_CIELAB": {"L*": 71, "a*": 2, "b*": 32, "C*": 32}, "sunlight_absorbed_by_an_opaque_piece_percent": 48, "daylight_through_a_10_nm_film_percent": 60, "width_of_hyperbolic_range_eV": 0.0, "absorption_of_a_small_sphere_in_water_um2_per_um3": {"400 to 700 nm": 34, "700 to 1350 nm": 8.7}, "mean_interband_ε2_from_800_to_2500_nm": 27}, "ground_state": {"method": "r²SCAN", "program": "dft", "energy_above_hull_meV_per_atom": 21, "magnetic_order": "none"}, "notes_on_the_results": {"notes": ["The free electrons' plasma energy is 2.86 eV (3.4 along b, 2.9 along c and 2.2 perpendicular to the bc plane). The plasmon is given for light polarised in the direction in which the crystal conducts best. That polarisation's ε₁ first rises through zero at 2.54 eV, but with an ε₂ of 3.0 that is too damped to count as a plasmon. With such a loss a zero counts only if its width is under a fifth of its energy, and this one's width is 0.87 eV. The lowest zero that is sharp, or has little loss, is the plasmon at 16.61 eV.", "Up to 8 eV, the mean ε₂ of the transitions between bands has a local peak of 8.0 at 6.5 eV. For light polarised in the direction in which the crystal conducts best, the ε₂ of the transitions between bands is already over 1 at 0.3 eV, the lowest energy that is looked at, so no onset is given. A clear window, in which it stays under 1 just above the plasmon, is looked for only where the plasmon lies under 5 eV.", "At 633 nm, depending on the polarisation, the reflectance runs from 53 to 57%, a contrast of 4 points.", "Between 0.5 and 5 eV, a small sphere of it in water absorbs with its most prominent peak at 2.35 eV, where its cross-section for each volume is 47 μm² per μm³ and ε is −1.6 + 3.4i for the polarisation that absorbs most. The sphere's plasmon needs ε₁ near −3.5 and a small ε₂.", "From 7.07 eV to 7.73 eV, ε₁ is negative for one polarisation and positive for another, and that is the widest of several such stretches. But to count as hyperbolic it has to be larger in size than ε₂ in both, and no such range is 0.05 eV wide. Within that stretch it comes nearest at 7.58 eV, where ε is −0.60 + 6.7i at 9° from c and 0.60 + 6.7i nearly perpendicular to the bc plane."]}, "run_times": {"this_property": ["r²SCAN single point with independent-particle optics (12 atoms, 240 k-points, 120-point k-mesh for the optics, 180 bands, k·p interpolation between the k-points): 35 s on 16 vCPUs (AMD EPYC)."]}}